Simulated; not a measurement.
{"material": "amorphous SiO₂/largely crystalline HfO₂ with an oxide layer of 75% Ba and 25% Ta", "family": "dipole layers between amorphous silica and largely crystalline hafnia", "design": {"dopant": "Ta", "codopant": "Ba", "share": 75}, "added_cations_1e14_per_cm2": {"Ba": 5.44, "Ta": 1.81}, "method": "Learned potentials made this structure. NEP89 quenched the two films, and PET-MAD relaxed them, and then, with every mass set to 25 u, melted the middle of the stack at 5000 K, held it at 3200 K for 4.5 ps, cooled it to 1400 K in 9 ps and then to 100 K, and relaxed it. r²SCAN at 500 eV (PAW, Γ point, dipole correction) then relaxed it for up to 12 steps, towards 0.12 eV/Å. Atoms tagged 0 stayed where the potentials put them, and those tagged 2 moved as one body. The undoped stacks' and crystalline oxides' values were calculated beforehand in the DFT code, with the same PAW files. A threshold shift is the vacuum step of a blank, which is the same stack with a layer of HfO₂, less this stack's.", "check_against_measurements": "This method missed its check: for six elements, differences between mean shifts were 0.32 V off, where 0.25 was allowed and predicting no change gives 0.44. That supports a large change's direction, and not its size. The other quantities are unchecked. No measured shift was compared for Ba.", "limits": "There is no silicon channel, gate metal or fixed charge, and the layer was put at the interface by hand. The potentials have no explicit long-range electrostatics. PET-MAD's energies favour large dipoles more than r²SCAN's do, so it probably exaggerates differences between layers. The slab's free faces can set its gap. The melt's height is fixed by an assumed volume for each oxide, which the added thickness mostly repeats.", "note": "This is one small glass. Its step scatters from glass to glass by 0.6 to 1.2 V, depending on the layer, so only the mean of many is a prediction. A state's shares are as the DFT code divides it among the atoms, and another division would give other shares.", "zero_of_the_shifts": "The blank only adds HfO₂ to HfO₂, which should shift nothing, yet its vacuum step lies 0.26 ± 0.05 V from that of the stack with no layer, for an unknown cause. So the zero of these shifts is unsure by about that much, and those from the blank were mostly more negative than the measured ones.", "threshold_shift_of_all_cells_V": {"mean": -1.09, "standard_error": 0.079, "cells": 127, "mean_from_the_stack_with_no_layer": -0.825}, "r2SCAN": {"vacuum_step_hafnia_less_silica_eV": 0.149, "slab_gap_eV": 3.664, "highest_filled_state_shares": {"O": 0.95, "Si": 0.0, "Hf": 0.05, "Ba": 0.0, "Ta": 0.0}, "lowest_empty_state_shares": {"O": 0.63, "Si": 0.31, "Hf": 0.0, "Ba": 0.05, "Ta": 0.0}, "threshold_shift_V": -1.156, "largest_force_left_eV_per_angstrom": 0.069, "dopants": {"Ba": {"effective_coordination_number": 5.26, "oxygen_bond_angstrom": 2.692, "share_of_its_oxygens_on_Si": 0.52, "share_of_its_oxygens_on_Hf": 0.55}, "Ta": {"effective_coordination_number": 5.22, "oxygen_bond_angstrom": 1.943, "share_of_its_oxygens_on_Si": 0.36, "share_of_its_oxygens_on_Hf": 0.55}}, "Si_O_Si_bridges": 40, "oxygens_on_one_Si": 16, "O_O_bonds": 0}, "structure_from_the_learned_potentials": {"cell_angstrom": [10.5, 10.5, 30.0], "elements": "O Si O Si O O O O O O Si O Si O O O O Si O Si O O O Si O O Si O O O O Si Si Si O O Si O Si O O O O O O O Si Si Si O Si O Si Si O Si O O O O Si O Si Si O O O O O O Si O O Hf O O Hf Hf Hf Hf O Hf O O Hf O Hf Hf Hf Hf O Hf O O O Hf O O Hf Hf O O O O O O O O O O O Hf Hf O O O O O Hf O Hf Hf O Hf Hf O O O Hf O O O O O O O Hf O O O O O O O O Ba O Ta Ta O O O O O Ba Ba O O Ba O Ba O Ba", "tags": "0111001110100100101001000110011000001110001100011101000001111011111110112112122221121222211112211221122221221212112122212112111222211211111212111111111111111111111", "positions_angstrom": [[3.092, 1.121, 7.736], [1.159, 8.626, 14.741], [5.42, 5.872, 9.833], [8.41, 8.036, 10.902], [2.183, 6.984, 5.944], [3.866, 6.94, 7.985], [1.615, 2.298, 9.672], [9.962, 7.443, 10.492], [3.786, 3.218, 11.46], [9.058, 6.115, 8.654], [2.641, 10.038, 16.828], [5.565, 9.463, 7.577], [1.804, 0.98, 8.701], [3.027, 5.335, 13.006], [3.583, 2.873, 5.922], [0.832, 9.074, 6.583], [10.461, 4.689, 9.668], [8.568, 6.41, 7.143], [1.926, 10.183, 9.606], [7.041, 9.083, 8.139], [3.903, 4.361, 8.219], [10.205, 8.303, 15.352], [1.005, 6.893, 8.256], [4.42, 4.039, 6.704], [9.868, 6.897, 6.254], [7.493, 6.745, 11.231], [0.72, 2.523, 10.994], [9.535, 0.22, 5.575], [8.294, 2.97, 8.204], [0.772, 1.354, 12.119], [4.286, 7.72, 13.654], [8.001, 0.454, 6.108], [0.483, 0.132, 6.31], [3.167, 1.306, 6.13], [6.786, 10.088, 5.37], [8.024, 4.979, 6.521], [2.807, 4.5, 11.642], [5.789, 1.997, 12.674], [6.471, 5.443, 16.024], [7.524, 7.674, 7.385], [7.779, 2.079, 5.929], [0.487, 0.898, 7.756], [7.445, 8.834, 9.683], [3.062, 6.099, 15.548], [7.997, 10.326, 7.637], [5.934, 3.531, 6.911], [3.774, 6.914, 6.341], [9.036, 3.767, 9.526], [4.402, 1.724, 11.804], [2.313, 8.61, 15.967], [7.532, 3.424, 6.853], [6.108, 4.676, 12.152], [3.947, 5.738, 9.092], [5.308, 9.598, 5.98], [4.627, 8.132, 5.629], [0.841, 7.464, 6.732], [4.285, 0.281, 5.563], [9.623, 2.56, 10.496], [8.471, 9.177, 11.973], [1.366, 10.036, 13.918], [1.773, 1.058, 13.418], [4.343, 5.45, 5.876], [10.44, 6.334, 9.38], [6.642, 5.427, 10.854], [7.699, 4.37, 10.189], [1.288, 3.882, 11.751], [5.266, 5.895, 16.989], [2.896, 5.586, 10.351], [7.325, 4.348, 16.872], [1.712, 0.873, 5.498], [3.148, 6.672, 14.011], [3.301, 0.898, 12.744], [3.674, 3.164, 22.624], [6.506, 8.597, 18.598], [1.758, 2.265, 14.434], [8.875, 8.41, 24.578], [3.652, 7.187, 17.231], [10.171, 3.159, 24.206], [2.26, 8.411, 23.105], [4.923, 3.159, 24.208], [6.395, 10.159, 22.816], [8.938, 7.398, 16.644], [7.678, 8.906, 16.941], [8.924, 6.658, 22.62], [9.057, 9.995, 20.505], [8.874, 1.412, 24.578], [10.171, 6.658, 24.206], [10.173, 10.158, 24.207], [7.508, 1.409, 23.102], [0.983, 4.898, 18.39], [2.464, 8.541, 20.933], [2.945, 3.013, 20.199], [2.589, 1.42, 18.677], [8.923, 10.158, 22.621], [3.626, 8.412, 24.582], [6.359, 1.29, 19.636], [10.295, 5.901, 17.077], [3.625, 4.916, 24.582], [2.259, 4.912, 23.106], [3.101, 6.766, 20.398], [10.058, 5.236, 19.861], [0.816, 4.909, 24.628], [3.625, 1.412, 24.581], [8.875, 4.911, 24.579], [1.146, 6.661, 22.817], [2.888, 9.281, 18.26], [8.925, 3.16, 22.62], [6.068, 8.408, 24.626], [3.053, 4.174, 18.559], [6.397, 3.159, 22.817], [7.887, 2.896, 19.036], [4.923, 10.158, 24.207], [7.629, 2.386, 16.907], [2.168, 6.63, 18.596], [6.067, 1.409, 24.629], [7.916, 1.429, 21.041], [1.146, 3.16, 22.819], [1.146, 10.161, 22.818], [7.51, 4.909, 23.103], [4.891, 2.555, 20.159], [2.258, 1.411, 23.107], [8.877, 6.803, 20.45], [3.777, 0.317, 16.048], [7.508, 8.41, 23.103], [3.18, 10.26, 20.036], [10.328, 0.646, 19.486], [5.116, 8.518, 17.128], [3.674, 10.16, 22.623], [4.922, 6.658, 24.206], [6.395, 6.659, 22.816], [3.675, 6.662, 22.622], [7.835, 4.896, 21.0], [7.572, 8.381, 20.953], [0.817, 8.41, 24.63], [0.579, 3.078, 19.571], [5.144, 10.125, 19.761], [9.145, 3.372, 20.483], [4.73, 7.137, 19.374], [1.194, 0.272, 16.828], [0.817, 1.409, 24.63], [2.45, 4.923, 20.977], [6.067, 4.908, 24.628], [7.84, 6.968, 18.652], [2.342, 1.283, 21.079], [6.878, 2.142, 15.06], [5.843, 9.61, 14.982], [1.643, 7.399, 13.755], [0.579, 1.632, 18.022], [6.706, 3.463, 13.605], [6.028, 1.588, 17.693], [1.017, 3.343, 17.056], [7.646, 10.219, 19.1], [10.096, 8.316, 20.21], [7.565, 6.523, 15.513], [0.29, 4.351, 14.666], [7.581, 0.772, 10.944], [9.453, 1.695, 17.022], [5.774, 4.647, 14.79], [3.262, 9.058, 11.16], [4.88, 0.712, 10.682], [3.672, 2.849, 16.329], [8.476, 3.682, 13.416], [5.966, 4.795, 19.235]]}, "structure_after_r2SCAN": {"cell_angstrom": [10.5, 10.5, 30.0], "elements": "O Si O Si O O O O O O Si O Si O O O O Si O Si O O O Si O O Si O O O O Si Si Si O O Si O Si O O O O O O O Si Si Si O Si O Si Si O Si O O O O Si O Si Si O O O O O O Si O O Hf O O Hf Hf Hf Hf O Hf O O Hf O Hf Hf Hf Hf O Hf O O O Hf O O Hf Hf O O O O O O O O O O O Hf Hf O O O O O Hf O Hf Hf O Hf Hf O O O Hf O O O O O O O Hf O O O O O O O O Ba O Ta Ta O O O O O Ba Ba O O Ba O Ba O Ba", "tags": "0111001110100100101001000110011000001110001100011101000001111011111110112112122221121222211112211221122221221212112122212112111222211211111212111111111111111111111", "positions_angstrom": [[3.092, 1.121, 7.736], [1.211, 8.887, 14.737], [5.454, 5.889, 9.745], [8.418, 8.08, 10.896], [2.183, 6.984, 5.944], [3.866, 6.94, 7.985], [1.631, 2.336, 9.624], [9.962, 7.47, 10.479], [3.796, 3.344, 11.479], [9.058, 6.115, 8.654], [2.684, 10.408, 16.75], [5.565, 9.463, 7.577], [1.804, 0.98, 8.701], [2.962, 5.509, 13.001], [3.583, 2.873, 5.922], [0.832, 9.074, 6.583], [10.473, 4.709, 9.647], [8.568, 6.41, 7.143], [1.914, 10.197, 9.612], [7.041, 9.083, 8.139], [3.903, 4.361, 8.219], [10.248, 8.677, 15.341], [1.005, 6.893, 8.256], [4.42, 4.039, 6.704], [9.868, 6.897, 6.254], [7.495, 6.792, 11.198], [0.757, 2.615, 10.951], [9.535, 0.22, 5.575], [8.294, 2.97, 8.204], [0.852, 1.469, 12.081], [4.255, 7.909, 13.526], [8.001, 0.454, 6.108], [0.483, 0.132, 6.31], [3.167, 1.306, 6.13], [6.786, 10.088, 5.37], [8.024, 4.979, 6.521], [2.805, 4.614, 11.666], [5.858, 2.12, 12.637], [6.563, 5.81, 15.828], [7.524, 7.674, 7.385], [7.779, 2.079, 5.929], [0.487, 0.898, 7.756], [7.438, 8.864, 9.679], [3.116, 6.365, 15.522], [7.997, 10.326, 7.637], [5.934, 3.531, 6.911], [3.774, 6.914, 6.341], [9.04, 3.798, 9.517], [4.462, 1.867, 11.789], [2.376, 8.929, 15.948], [7.532, 3.424, 6.853], [6.034, 4.771, 12.077], [3.947, 5.738, 9.092], [5.308, 9.598, 5.98], [4.627, 8.132, 5.629], [0.841, 7.464, 6.732], [4.285, 0.281, 5.563], [9.65, 2.6, 10.475], [8.496, 9.242, 11.94], [1.441, 10.262, 13.892], [1.856, 1.264, 13.392], [4.343, 5.45, 5.876], [10.439, 6.354, 9.383], [6.646, 5.48, 10.802], [7.706, 4.394, 10.183], [1.294, 3.988, 11.698], [5.393, 6.292, 16.815], [2.91, 5.655, 10.347], [7.473, 4.744, 16.662], [1.712, 0.873, 5.498], [3.134, 6.877, 13.974], [3.383, 1.042, 12.735], [3.689, 3.678, 22.487], [6.554, 9.052, 18.496], [1.832, 2.522, 14.339], [8.89, 8.924, 24.441], [3.748, 7.528, 17.151], [10.186, 3.673, 24.069], [2.275, 8.926, 22.968], [4.938, 3.674, 24.071], [6.41, 10.674, 22.679], [8.923, 7.768, 16.548], [7.683, 9.31, 16.811], [8.939, 7.173, 22.483], [9.077, 10.506, 20.363], [8.889, 1.926, 24.441], [10.186, 7.173, 24.069], [10.188, 10.672, 24.07], [7.524, 1.924, 22.966], [1.042, 5.385, 18.273], [2.519, 9.029, 20.815], [2.994, 3.519, 20.091], [2.634, 1.926, 18.56], [8.938, 10.672, 22.484], [3.641, 8.926, 24.444], [6.372, 1.745, 19.534], [10.294, 6.276, 16.96], [3.64, 5.43, 24.445], [2.274, 5.427, 22.97], [3.15, 7.25, 20.28], [10.113, 5.743, 19.748], [0.831, 5.424, 24.491], [3.64, 1.927, 24.444], [8.89, 5.425, 24.442], [1.161, 7.176, 22.68], [2.944, 9.756, 18.217], [8.94, 3.674, 22.483], [6.083, 8.923, 24.489], [3.182, 4.698, 18.462], [6.412, 3.673, 22.68], [7.984, 3.362, 18.895], [4.938, 10.673, 24.07], [7.722, 2.792, 16.843], [2.194, 7.111, 18.491], [6.082, 1.923, 24.492], [7.931, 1.926, 20.908], [1.161, 3.674, 22.682], [1.161, 10.676, 22.681], [7.525, 5.424, 22.966], [4.923, 3.008, 20.077], [2.273, 1.925, 22.97], [8.921, 7.297, 20.332], [3.805, 0.673, 15.933], [7.524, 8.924, 22.966], [3.231, 10.751, 19.957], [10.336, 1.178, 19.362], [5.134, 8.925, 17.036], [3.689, 10.675, 22.486], [4.937, 7.173, 24.069], [6.41, 7.173, 22.679], [3.69, 7.176, 22.485], [7.871, 5.393, 20.854], [7.582, 8.879, 20.784], [0.832, 8.924, 24.493], [0.633, 3.582, 19.429], [5.194, 10.579, 19.654], [9.201, 3.88, 20.359], [4.786, 7.533, 19.233], [1.249, 0.668, 16.757], [0.832, 1.923, 24.493], [2.462, 5.43, 20.847], [6.082, 5.422, 24.491], [7.894, 7.409, 18.52], [2.356, 1.789, 20.945], [6.921, 2.388, 15.026], [5.876, 10.009, 14.908], [1.635, 7.622, 13.776], [0.675, 2.099, 17.904], [6.746, 3.641, 13.546], [6.031, 2.136, 17.622], [1.169, 3.801, 16.958], [7.688, 10.72, 18.924], [10.112, 8.831, 20.086], [7.611, 6.928, 15.311], [0.235, 4.53, 14.641], [7.616, 0.838, 10.903], [9.588, 2.219, 16.796], [5.857, 4.936, 14.655], [3.343, 9.195, 11.222], [4.919, 0.857, 10.651], [3.747, 3.238, 16.253], [8.497, 3.875, 13.28], [6.038, 5.214, 19.063]]}, "run_times": ["melt and quench of 2 cells with the learned potential PET-MAD, 64 runs (163 atoms): 2,052 to 5,131 s each on 4 vCPUs (AMD EPYC, Intel Xeon).", "r²SCAN relaxation, 128 runs (163 atoms): 124 to 1,197 s each on 16 vCPUs (AMD EPYC, Intel Xeon).", "HSE06 single point, 4 runs (163 atoms): 412 to 1,347 s each on 16 vCPUs (AMD EPYC, Intel Xeon)."]}